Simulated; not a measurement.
{"formula": "YRuAl4", "space_group": "Pmma", "property": "orbital make-up of the electronic states", "method": {"name": "r²SCAN, with Löwdin's projections of the states", "program": "our DFT code", "known_error": "In our tests on 61 crystals, our DFT code and VASP agreed within 0.05 eV on a centre and 1 point on a share nine times in ten, but another choice of orbitals often changes a share by 10 to 60% of itself, and typically moves a centre by 0.1 eV, or by 0.3 for an early metal's d and 0.7 for a metal's p."}, "notes": ["Our DFT code projects the states on free atoms' orbitals, made orthogonal by Löwdin's method, and our own script averages over energy, so counts and shares are approximate.", "A shell's centre is the mean energy of the middle 80% of its filled states, over all its element's atoms, and its marks are the means around their 10% and 90% points. Its count includes its share of the bonds, so a formally empty shell has one too.", "Energies are from the Fermi level, and states are counted down to −12 eV, or −17 for Y 4d and Al 3p. A shell may have gaps between its marks, so its centre is a mean and needn't be a level. Weight in a distant band can pull a mark far out, and the centre too.", "Densities of states are of both spins, and are converged to about 5%, except beside narrow peaks and in dips. Those at the Fermi level are averaged over about 0.1 eV, so beside a steep edge they take in its tail.", "The rest of the states lies in shells that aren't named, such as most elements' outer s, or in no orbital, as between the atoms. Most metals' empty p shells aren't projected on, so their neighbours' counts and shares take in part of that weight.", "The d shell of Y is wide enough to take in part of the neighbours' states, so its weight in the filled states and at the Fermi level can be too high."], "structure": {"cell": {"a": 7.735, "b": 4.097, "c": 6.834}, "sites": [["Y", "2e", 0.25, 0, 0.3764], ["Ru", "2e", 0.25, 0, 0.8025], ["Al", "2a", 0, 0, 0], ["Al", "2f", 0.25, 0.5, 0.0414], ["Al", "4j", 0.0659, 0.5, 0.6917]], "relaxed_in": "r²SCAN", "starting_structure": "a calculated one from the Alexandria database"}, "values": {"filled_shells": {"Y 4d": {"electrons_per_atom": 2.1, "centre_eV": -2.24, "lower_mark_eV": -5.5, "upper_mark_eV": -0.4}, "Ru 4d": {"electrons_per_atom": 7.7, "centre_eV": -2.56, "lower_mark_eV": -4.7, "upper_mark_eV": -0.8}, "Al 3p": {"electrons_per_atom": 2.1, "centre_eV": -3.27, "lower_mark_eV": -7.2, "upper_mark_eV": -0.6}}, "states_at_the_fermi_level_per_eV_per_atom": 0.31, "mean_states_per_eV_per_atom_in_ranges_from_the_fermi_level": {"−1.5 to 0 eV": 0.55, "−0.3 to 0 eV": 0.4, "0 to 0.3 eV": 0.25, "0 to 1.5 eV": 0.32}, "shares_at_the_fermi_level_percent": {"Al 3p": 46, "Ru 4d": 25, "Y 4d": 21, "the rest": 8}, "states_at_the_fermi_level_per_eV_per_atom_of_its_element": {"Y 4d": 0.38, "Ru 4d": 0.46, "Al 3p": 0.21}}, "ground_state": {"method": "r²SCAN", "program": "our DFT code", "energy_above_hull_meV_per_atom": 56, "magnetic_order": "none"}, "notes_on_the_results": {"notes": ["Within 1.5 eV of the Fermi level the density of states, per eV and atom and averaged over about 0.1 eV, is highest (0.74) at −0.80 eV. Within 1.5 eV of the Fermi level it is lowest (0.14) at +0.55 eV."]}, "run_times": {"this_property": ["Our DFT code, r²SCAN single point with density of states (12 atoms, 225 k-points, 1,440-point k-mesh for the density of states): 25 s on 16 vCPUs (AMD EPYC)."]}}